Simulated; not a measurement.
{"material": "β-Al₀.₅Ga₁.₅O₃/β-AlIn₀.₂₅Ga₀.₇₅O₃ on β-Al₀.₅Ga₁.₅O₃(001)", "family": "junctions of β-Ga₂O₃'s alloys", "design": {"substrate": "beta-Al0.5Ga1.5O3", "face": "001", "first": "beta-Al0.5Ga1.5O3", "second": "beta-AlIn0.25Ga0.75O3"}, "junction": "β-Al₀.₅Ga₁.₅O₃/β-AlIn₀.₂₅Ga₀.₇₅O₃ on β-Al₀.₅Ga₁.₅O₃(001)", "structure": "β-gallia", "substrate": "β-Al₀.₅Ga₁.₅O₃", "face": "(001)", "method": {"program": "dft", "version": "0.2.0 for most permittivities and relaxations of superlattices", "settings": "PAW at 520 eV. Each layer is relaxed in r²SCAN as a strained bulk crystal. Its band edges are those of a dielectric-dependent hybrid, which is PBE0 with its share of exact exchange set once to the inverse of the layer's electronic permittivity in r²SCAN. r²SCAN adds the shifts from a finer k-mesh and from spin–orbit coupling. The potentials at the atoms of an r²SCAN superlattice line up the two layers, whose middles are held while the interfaces relax, and the barriers are the mean of its two interfaces'."}, "check_against_measurements": {"summary": "The barrier for electrons was compared with 10 measured junctions of β-(Al,Ga)₂O₃ on β-Ga₂O₃ (Bhuiyan et al., 2020, 2021 and 2023; Wakabayashi et al., 2018), each a valence offset from photoemission plus measured gaps, with up to 52% Al, which was rounded to eighths. Its mean error was 0.07 eV in a value and 0.12 eV in a change between two junctions, but nine of the ten come from one laboratory and are uncertain by 0.15 to 0.2 eV, and four are on (100), which isn't offered here since its calculated value depends by up to 0.2 eV on where the alloy's cell is cut. The barrier for holes, on which the type of alignment rests, failed its check, and the face's effect, alloys with In or more Al, other substrates and the gaps are unchecked.", "properties": {"barrier for electrons": {"bar": "met", "least_change_taken_as_resolved": "0.2 eV"}}, "failed": {"barrier for holes": "an error in a change of 0.133 eV, against a bar of 0.06 and 0.125 for predicting no change"}}, "warnings": "An alloy is one small ordered cell, the interfaces are undoped, and the atoms don't vibrate. Whether a layer could be grown, or would relax its strain, separate or take another structure, is untested.", "definitions": "The barrier for electrons is the second layer's conduction edge less the first's, and that for holes is the first's valence edge less the second's. Of the four methods, the last is the result, and the only one that the check against measurements speaks of. The substrate only sets the lattice in the plane. Strain is positive under tension, against a lattice that in an alloy is interpolated linearly between calculated ones.", "barriers_from_the_first_layer_into_the_second_eV": {"r²SCAN": {"electrons": 0.107, "holes": 0.018}, "HSE06": {"electrons": 0.064, "holes": 0.037}, "dielectric-dependent hybrid": {"electrons": 0.108, "holes": 0.133}, "that hybrid with spin–orbit coupling": {"electrons": 0.109, "holes": 0.133}}, "calculated_alignment": "straddling (type I)", "layers": [{"material": "β-Al₀.₅Ga₁.₅O₃", "is_an_ordered_model_of_an_alloy": true, "strains_along_the_cell_vectors_in_the_plane_percent": [0.0, 0.0], "principal_strains_in_the_plane_percent": [0.0, 0.0], "strain_along_the_growth_percent": -0.04, "mean_bonds_A": {"Al–O": 1.941, "Ga–O": 1.989, "Ga–O in tetrahedra": 1.843}, "electronic_permittivity_r2scan": 3.56, "share_of_exact_exchange": 0.281, "orbitals_of_the_edges_r2scan": {"valence": {"O 2p": 0.984, "Ga 3d": 0.011}, "conduction": {"O 2s": 0.307, "O 2p": 0.046, "Al 3s": 0.075, "Ga 4s": 0.56, "Ga 4p": 0.012}}, "gap_eV": {"r²SCAN": 3.371, "HSE06": 4.501, "dielectric-dependent hybrid": 5.546, "that hybrid with spin–orbit coupling": 5.547}, "structure_before_relaxing_A": {"symbols": ["O", "O", "O", "O", "O", "O", "O", "O", "O", "O", "O", "O", "Al", "Ga", "Al", "Ga", "Ga", "Ga", "Ga", "Ga"], "cell": [[12.142, 0.0, 0.0], [0.0, 3.007, 0.0], [-1.381025, 0.0, 5.593022]], "positions": [[1.851517, 0.0, 0.615232], [7.922517, 1.5035, 0.615232], [5.667508, 0.0, 1.437407], [11.738508, 1.5035, 1.437407], [9.437926, 0.0, 2.44415], [3.366926, 1.5035, 2.44415], [1.323049, 0.0, 3.148871], [7.394049, 1.5035, 3.148871], [5.093466, 0.0, 4.155615], [-0.977534, 1.5035, 4.155615], [8.909457, 0.0, 4.977789], [2.838457, 1.5035, 4.977789], [7.580078, 0.0, 1.756209], [1.509078, 1.5035, 1.756209], [3.180897, 0.0, 3.836813], [9.251897, 1.5035, 3.836813], [10.76611, 0.0, 1.146569], [4.69511, 1.5035, 1.146569], [-0.005135, 0.0, 4.446452], [6.065865, 1.5035, 4.446452]]}, "structure_after_relaxing_A": {"symbols": ["O", "O", "O", "O", "O", "O", "O", "O", "O", "O", "O", "O", "Al", "Ga", "Al", "Ga", "Ga", "Ga", "Ga", "Ga"], "cell": [[12.142, 0.0, 0.0], [0.0, 3.007, 0.0], [-1.398956, 0.0, 5.590977]], "positions": [[1.877135, 0.0, 0.618716], [7.864359, 1.5035, 0.645407], [5.711244, -0.0, 1.439078], [11.747509, 1.5035, 1.44477], [9.363548, 0.0, 2.403462], [3.390356, 1.5035, 2.484016], [1.379497, -0.0, 3.187515], [7.352688, 1.5035, 3.106961], [5.0318, 0.0, 4.151899], [-1.004464, 1.5035, 4.146208], [8.865909, -0.0, 4.972262], [2.878685, 1.5035, 4.94557], [7.536525, -0.0, 1.753501], [1.518086, 1.5035, 1.78047], [3.20652, 0.0, 3.837476], [9.224958, 1.5035, 3.810507], [10.737857, 0.0, 1.147074], [4.699772, 1.5035, 1.14132], [0.005188, -0.0, 4.443904], [6.043272, 1.5035, 4.449657]]}}, {"material": "β-AlIn₀.₂₅Ga₀.₇₅O₃", "is_an_ordered_model_of_an_alloy": true, "strains_along_the_cell_vectors_in_the_plane_percent": [-0.58, -0.46], "principal_strains_in_the_plane_percent": [-0.58, -0.46], "strain_along_the_growth_percent": 0.59, "mean_bonds_A": {"In–O": 2.127, "Al–O": 1.947, "Ga–O in tetrahedra": 1.837, "Al–O in tetrahedra": 1.793}, "electronic_permittivity_r2scan": 3.4, "share_of_exact_exchange": 0.294, "orbitals_of_the_edges_r2scan": {"valence": {"O 2p": 0.98, "Al 3p": 0.007}, "conduction": {"O 2s": 0.286, "O 2p": 0.093, "In 5s": 0.167, "Al 3s": 0.135, "Al 3p": 0.008, "Ga 4s": 0.295, "Ga 4p": 0.013}}, "gap_eV": {"r²SCAN": 3.495, "HSE06": 4.602, "dielectric-dependent hybrid": 5.788, "that hybrid with spin–orbit coupling": 5.789}, "structure_before_relaxing_A": {"symbols": ["O", "O", "O", "O", "O", "O", "O", "O", "O", "O", "O", "O", "In", "Al", "Al", "Al", "Ga", "Ga", "Al", "Ga"], "cell": [[12.142, 0.0, 0.0], [0.0, 3.007, 0.0], [-1.34492, 0.0, 5.626649]], "positions": [[1.855489, 0.0, 0.618931], [7.926489, 1.5035, 0.618931], [5.676788, 0.0, 1.446049], [11.747788, 1.5035, 1.446049], [9.453704, 0.0, 2.458845], [3.382704, 1.5035, 2.458845], [1.343376, 0.0, 3.167803], [7.414376, 1.5035, 3.167803], [5.120292, 0.0, 4.1806], [-0.950708, 1.5035, 4.1806], [8.941591, 0.0, 5.007717], [2.870591, 1.5035, 5.007717], [7.591415, 0.0, 1.766768], [1.520415, 1.5035, 1.766768], [3.205665, 0.0, 3.859881], [9.276665, 1.5035, 3.859881], [10.773511, 0.0, 1.153463], [4.702511, 1.5035, 1.153463], [0.023569, 0.0, 4.473186], [6.094569, 1.5035, 4.473186]]}, "structure_after_relaxing_A": {"symbols": ["O", "O", "O", "O", "O", "O", "O", "O", "O", "O", "O", "O", "In", "Al", "Al", "Al", "Ga", "Ga", "Al", "Ga"], "cell": [[12.142, 0.0, 0.0], [0.0, 3.007, 0.0], [-1.358685, 0.0, 5.641999]], "positions": [[1.818095, -0.0, 0.635304], [8.01884, 1.5035, 0.459931], [5.492063, -0.0, 1.356547], [11.831019, 1.5035, 1.49866], [9.606946, 0.0, 2.607539], [3.256989, 1.5035, 2.448417], [1.301567, -0.0, 3.193098], [7.499597, 1.5035, 3.346275], [4.977117, -0.0, 4.099748], [-0.854379, 1.5035, 4.27334], [9.122753, 0.0, 5.049435], [2.80636, 1.5035, 4.897294], [7.559578, 0.0, 1.806916], [1.479617, 1.5035, 1.792121], [3.116192, -0.0, 3.788728], [9.426692, 1.5035, 3.95956], [10.837628, 0.0, 1.202224], [4.491803, 1.5035, 1.050147], [0.056141, 0.0, 4.528672], [5.988531, 1.5035, 4.426039]]}}], "superlattice": {"thicknesses_A": {"β-Al₀.₅Ga₁.₅O₃": 14.0, "β-AlIn₀.₂₅Ga₀.₇₅O₃": 14.1}, "atoms_held": [1, 4, 7, 10, 13, 16, 19, 21, 23, 25, 26, 28, 31, 34, 37, 39, 41, 44, 46, 48, 51, 53, 54, 56, 58, 60, 63, 66, 69, 72, 75, 78, 80, 82, 85, 88, 91, 93, 95, 98], "structure_before_relaxing_A": {"symbols": ["O", "O", "O", "O", "O", "O", "O", "O", "O", "O", "O", "O", "O", "O", "O", "O", "O", "O", "O", "O", "O", "O", "O", "O", "O", "O", "O", "O", "O", "O", "Al", "Al", "Al", "Ga", "Ga", "Ga", "Al", "Al", "Ga", "Ga", "Ga", "Ga", "Ga", "Ga", "Ga", "Ga", "Ga", "Ga", "Ga", "Ga", "O", "O", "O", "O", "O", "O", "O", "O", "O", "O", "O", "O", "O", "O", "O", "O", "O", "O", "O", "O", "O", "O", "O", "O", "O", "O", "O", "O", "O", "O", "In", "In", "Al", "Al", "Al", "Al", "Al", "Al", "Al", "Al", "Ga", "Ga", "Ga", "Ga", "Al", "Al", "Al", "Ga", "Ga", "Ga"], "cell": [[12.142, 0.0, 0.0], [0.0, 3.007, 0.0], [5.247898, 0.0, 28.08244]], "positions": [[1.877135, 0.0, 0.618716], [12.620179, 0.0, 6.209693], [11.221223, 0.0, 11.80067], [7.864359, 1.5035, 0.645407], [6.465403, 1.5035, 6.236384], [5.066447, 1.5035, 11.827361], [5.711244, 0.0, 1.439078], [4.312288, 0.0, 7.030055], [2.913332, 0.0, 12.621032], [11.747509, 1.5035, 1.44477], [10.348553, 1.5035, 7.035747], [8.949597, 1.5035, 12.626724], [9.363548, 0.0, 2.403462], [7.964592, 0.0, 7.994439], [6.565636, 0.0, 13.585416], [3.390356, 1.5035, 2.484016], [1.9914, 1.5035, 8.074993], [12.734444, 1.5035, 13.66597], [1.379497, 0.0, 3.187515], [12.122541, 0.0, 8.778492], [7.352688, 1.5035, 3.106961], [5.953732, 1.5035, 8.697938], [5.0318, 0.0, 4.151899], [3.632844, 0.0, 9.742876], [11.137536, 1.5035, 4.146208], [9.73858, 1.5035, 9.737185], [8.865909, 0.0, 4.972262], [7.466953, 0.0, 10.563239], [2.878685, 1.5035, 4.94557], [13.621729, 1.5035, 10.536547], [7.536525, 0.0, 1.753501], [6.137569, 0.0, 7.344478], [4.738613, 0.0, 12.935455], [1.518086, 1.5035, 1.78047], [12.26113, 1.5035, 7.371447], [10.862174, 1.5035, 12.962424], [3.20652, 0.0, 3.837476], [1.807564, 0.0, 9.428453], [9.224958, 1.5035, 3.810507], [7.826002, 1.5035, 9.401484], [10.737857, 0.0, 1.147074], [9.338901, 0.0, 6.738051], [7.939945, 0.0, 12.329028], [4.699772, 1.5035, 1.14132], [3.300816, 1.5035, 6.732297], [14.04386, 1.5035, 12.323274], [12.147188, 0.0, 4.443904], [10.748232, 0.0, 10.034881], [6.043272, 1.5035, 4.449657], [4.644316, 1.5035, 10.040634], [9.783363, 0.0, 17.433746], [8.424678, 0.0, 23.075745], [3.842108, 1.5035, 17.258373], [14.625423, 1.5035, 22.900372], [13.457331, 0.0, 18.154989], [12.098646, 0.0, 23.796988], [7.654287, 1.5035, 18.297102], [6.295602, 1.5035, 23.939101], [5.430214, 0.0, 19.405981], [16.213529, 0.0, 25.04798], [11.222257, 1.5035, 19.246859], [9.863572, 1.5035, 24.888858], [10.62552, 0.0, 14.349541], [9.266835, 0.0, 19.99154], [7.90815, 0.0, 25.633539], [4.68155, 1.5035, 14.502718], [15.464865, 1.5035, 20.144717], [14.10618, 1.5035, 25.786716], [14.30107, 0.0, 15.256191], [12.942385, 0.0, 20.89819], [11.5837, 0.0, 26.540189], [8.469574, 1.5035, 15.429783], [7.110889, 1.5035, 21.071782], [5.752204, 1.5035, 26.713781], [6.304706, 0.0, 16.205878], [4.946021, 0.0, 21.847877], [15.729336, 0.0, 27.489876], [12.130313, 1.5035, 16.053737], [10.771628, 1.5035, 21.695736], [9.412943, 1.5035, 27.337735], [15.524846, 0.0, 18.605358], [14.166161, 0.0, 24.247357], [9.444885, 1.5035, 18.590563], [8.0862, 1.5035, 24.232562], [12.440145, 0.0, 14.945171], [11.08146, 0.0, 20.58717], [9.722775, 0.0, 26.229169], [6.608645, 1.5035, 15.116003], [5.24996, 1.5035, 20.758002], [16.033275, 1.5035, 26.400001], [6.660896, 0.0, 18.000666], [5.302211, 0.0, 23.642665], [12.457071, 1.5035, 17.848589], [11.098386, 1.5035, 23.490588], [9.380094, 0.0, 15.685115], [8.021409, 0.0, 21.327114], [6.662724, 0.0, 26.969113], [3.170484, 1.5035, 15.582482], [13.953799, 1.5035, 21.224481], [12.595114, 1.5035, 26.86648]]}, "structure_after_relaxing_A": {"symbols": ["O", "O", "O", "O", "O", "O", "O", "O", "O", "O", "O", "O", "O", "O", "O", "O", "O", "O", "O", "O", "O", "O", "O", "O", "O", "O", "O", "O", "O", "O", "Al", "Al", "Al", "Ga", "Ga", "Ga", "Al", "Al", "Ga", "Ga", "Ga", "Ga", "Ga", "Ga", "Ga", "Ga", "Ga", "Ga", "Ga", "Ga", "O", "O", "O", "O", "O", "O", "O", "O", "O", "O", "O", "O", "O", "O", "O", "O", "O", "O", "O", "O", "O", "O", "O", "O", "O", "O", "O", "O", "O", "O", "In", "In", "Al", "Al", "Al", "Al", "Al", "Al", "Al", "Al", "Ga", "Ga", "Ga", "Ga", "Al", "Al", "Al", "Ga", "Ga", "Ga"], "cell": [[12.142, 0.0, 0.0], [0.0, 3.007, 0.0], [5.247898, 0.0, 28.08244]], "positions": [[1.840082, -0.0, 0.543913], [12.620179, 0.0, 6.209693], [11.192364, -0.0, 11.82203], [7.84105, 1.5035, 0.652654], [6.465403, 1.5035, 6.236384], [5.109983, 1.5035, 11.849282], [5.703329, 0.0, 1.404703], [4.312288, 0.0, 7.030055], [2.953212, -0.0, 12.660682], [11.750808, 1.5035, 1.501117], [10.348553, 1.5035, 7.035747], [8.928092, 1.5035, 12.61686], [9.358172, -0.0, 2.39742], [7.964592, 0.0, 7.994439], [6.625994, 0.0, 13.678316], [3.382705, 1.5035, 2.456391], [1.9914, 1.5035, 8.074993], [12.717149, 1.5035, 13.649563], [1.38171, -0.0, 3.1773], [12.122541, 0.0, 8.778492], [7.347691, 1.5035, 3.106171], [5.953732, 1.5035, 8.697938], [5.02967, -0.0, 4.137271], [3.632844, 0.0, 9.742876], [11.1311, 1.5035, 4.165708], [9.73858, 1.5035, 9.737185], [8.865909, 0.0, 4.972262], [7.457813, 0.0, 10.566406], [2.878685, 1.5035, 4.94557], [13.635134, 1.5035, 10.549999], [7.526783, 0.0, 1.767348], [6.137569, 0.0, 7.344478], [4.806647, 0.0, 12.981309], [1.522858, 1.5035, 1.733829], [12.26113, 1.5035, 7.371447], [10.817659, 1.5035, 12.9882], [3.193651, -0.0, 3.829099], [1.807564, 0.0, 9.428453], [9.229396, 1.5035, 3.811743], [7.826002, 1.5035, 9.401484], [10.76071, 0.0, 1.163606], [9.338901, 0.0, 6.738051], [7.925493, 0.0, 12.33768], [4.686011, 1.5035, 1.112011], [3.300816, 1.5035, 6.732297], [14.067027, 1.5035, 12.334876], [12.147188, 0.0, 4.443904], [10.746844, -0.0, 10.04815], [6.043272, 1.5035, 4.449657], [4.652679, 1.5035, 10.057195], [9.756371, 0.0, 17.421559], [8.424678, 0.0, 23.075745], [3.887764, 1.5035, 17.252422], [14.625423, 1.5035, 22.900372], [13.457331, 0.0, 18.154989], [12.095092, 0.0, 23.784489], [7.654287, 1.5035, 18.297102], [6.30378, 1.5035, 23.95191], [5.430214, 0.0, 19.405981], [16.197164, -0.0, 25.029652], [11.222257, 1.5035, 19.246859], [9.879428, 1.5035, 24.908427], [10.651823, 0.0, 14.412781], [9.266835, 0.0, 19.99154], [7.936117, 0.0, 25.649421], [4.667189, 1.5035, 14.332847], [15.464865, 1.5035, 20.144717], [14.096032, 1.5035, 25.817267], [14.353366, -0.0, 15.320375], [12.942385, 0.0, 20.89819], [11.639279, 0.0, 26.557142], [8.417773, 1.5035, 15.371657], [7.110889, 1.5035, 21.071782], [5.721143, 1.5035, 26.682337], [6.267027, 0.0, 16.167223], [4.946021, 0.0, 21.847877], [15.684868, -0.0, 27.456762], [12.156688, 1.5035, 16.069212], [10.771628, 1.5035, 21.695736], [9.511394, 1.5035, 27.400066], [15.524846, 0.0, 18.605358], [14.142291, -0.0, 24.256516], [9.444885, 1.5035, 18.590563], [8.106065, 1.5035, 24.238875], [12.509266, -0.0, 14.985367], [11.08146, 0.0, 20.58717], [9.768651, -0.0, 26.273266], [6.5255, 1.5035, 15.052813], [5.24996, 1.5035, 20.758002], [16.004511, 1.5035, 26.370347], [6.648374, -0.0, 17.977207], [5.302211, 0.0, 23.642665], [12.466893, 1.5035, 17.857133], [11.098386, 1.5035, 23.490588], [9.334929, 0.0, 15.681341], [8.021409, 0.0, 21.327114], [6.638502, 0.0, 26.908576], [3.249604, 1.5035, 15.548298], [13.953799, 1.5035, 21.224481], [12.622949, 1.5035, 26.972141]]}}, "run_times": ["r²SCAN relaxation of a strained layer in the DFT code, 2 runs (20 atoms): 17 to 74 s each on 16 vCPUs (AMD EPYC, Intel Xeon).", "r²SCAN bands and permittivity of a strained layer in the DFT code, 2 runs (20 atoms): 66 to 79 s each on 16 vCPUs (AMD EPYC).", "r²SCAN, HSE06, dielectric-dependent hybrid and spin–orbit levels of a strained layer in the DFT code, 2 runs (20 atoms): 54 to 74 s each on 16 vCPUs (AMD EPYC).", "r²SCAN relaxation of the superlattice (100 atoms): 109 s on 16 vCPUs (AMD EPYC)."]}